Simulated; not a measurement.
{"what": "The passage of one Ta atom through monolayer h-BN with no defect, at 4% biaxial tension.", "series": ["Metals through monolayer h-BN with no defect, at 4% biaxial tension (the metal changes)", "Ta through monolayer h-BN with no defect, under biaxial tension (the strain changes)"], "method": "Plane-wave PAW DFT in our DFT code, with a smooth cutoff about 510 eV, Gaussian smearing of 0.01 eV, a dipole correction and a search for lower electronic states at each minimum and top. Structures, and every value that names no other method, are from r²SCAN+rVV10 on Γ alone, at its own lattice constant. The values of HSE06+rVV10, rev-vdW-DF2, RPBE are single points at those structures, and not their own minima or saddles. HSE06's rVV10 has our DFT code's own fitted damping. RPBE has no dispersion. The periodic cell is neutral, with one guest, and the sheet free-standing, with no substrate, metal film or field. Energies are static, with no zero-point or thermal terms, and with collinear spin and no spin–orbit coupling.", "search": "The learned potential PET-MAD-S 1.6 proposed the structures: it dropped the atom on up to ten spots of each face (or of one, where they're alike) and put it at 16 random places in the sheet, all within 2.3 Å of the cell's middle, and relaxed 5 ways through, of which 2 had their minima relaxed in DFT. The minima and tops given here were then relaxed in r²SCAN+rVV10, with every atom free and the cell fixed, the tops by a climbing elastic band. The atom was also dropped on any of the usual sites that those lacked in r²SCAN+rVV10 itself. The path is the lowest over all those hops, which may be joined through copies by symmetry. Hops that looked far lower than the highest weren't climbed. No path was tried on which the atom stays behind in place of one of the sheet's, so a lower route may exist.", "lab_check": "The barriers are unchecked, as we found no measured one for a metal's passage through a known opening. Against related measurements, mostly on supported sheets or bulk crystals, r²SCAN+rVV10 missed two of our marks. Taking a top under the free atom's energy plus 0.3 eV as passable, it gave 4 of 5 reported outcomes (3 of them inferred with DFT's help), but not the only one that was blocked, Au at bilayer silica. For K on graphene it gave a binding 46% (0.46 eV) stronger, and a height just over 7% lower, than those on graphite, against marks of 25% and 7%. It met our marks on 6 bond lengths in graphene's holes (1.2% off on average; 4 are EXAFS fits of N-doped carbon powders) and on adatoms' sites and magnetism (5 of 6 right, but not Co's site).", "known_errors": "The search can miss a lower path or minimum. A second one, with other random starts and twice the effort, moved 5 of 58 random cases' barriers by over 0.1 eV: one down by 0.4 eV (53%), and four up by 8 to 14%. Another learned potential led DFT to a barrier over 0.1 eV lower in 2 of 27 (by 4 to 5%), and to such a deeper minimum in 1 of 28 (by 7% of its binding). Cells about twice as large moved 10 barriers by 0.05 eV on average (1.5% of their mean, but 45% of the smallest), and their binding energies by up to 7%, though the cases that depend most on the k-mesh weren't among them. In 4 cases VASP, on the same structures, differed by up to 0.02 eV in the barrier (at most 8%) and up to 0.13 eV in the binding energy (29% of that one).", "definitions": "A minimum counts if the guest has pulled none of the sheet's atoms from its place, or else only where no other was found. A landing is the lowest such one that an atom dropped from that side relaxed into, which can lie within the sheet, or at which the proposed paths stopped at over 0.5 Å from the middle on that side, if the way from there has the same top. A barrier is the path's top over that landing, so it leaves out the energy to get away again afterwards. The binding energy is the free atom's and the empty sheet's, less that of the deepest minimum that counts, which needn't lie on the path. A height is over the sheet's middle plane, as that lies about the atom. The solid metal is bcc Ta.", "empty_sheet": {"cell": "B36N36", "unstrained_lattice_constant_A": 2.499, "faces_are_alike": true, "widest_straight_channel_radius_to_the_nuclei_A": 1.5, "buckling_A": 0.0, "cell_moment_muB": {"r²SCAN+rVV10": 0.0, "HSE06+rVV10": 0.0, "rev-vdW-DF2": 0.0, "RPBE": 0.0}, "highest_filled_and_lowest_empty_level_from_the_upper_vacuum_eV": {"r²SCAN+rVV10": [-6.19, -1.14], "HSE06+rVV10": [-6.73, -1.08]}}, "free_atom_moment_muB": {"r²SCAN+rVV10": 3.0, "HSE06+rVV10": 3.0, "rev-vdW-DF2": 3.0, "RPBE": 3.0}, "outcome": "In r²SCAN+rVV10 the cell's moment is 3 μB at the upper landing and 1 at the top, so the barrier assumes that the spin changes freely on the way.", "energies": {"barrier_from_above_eV": {"r²SCAN+rVV10": 2.94, "HSE06+rVV10": 3.01, "rev-vdW-DF2": 2.82, "RPBE": 2.94}, "binding_energy_eV": {"r²SCAN+rVV10": 1.12, "HSE06+rVV10": 1.03, "rev-vdW-DF2": 0.99, "RPBE": 0.35}, "top_over_the_free_atom_eV": {"r²SCAN+rVV10": 1.82, "HSE06+rVV10": 1.98, "rev-vdW-DF2": 1.83, "RPBE": 2.59}, "deepest_minimum_over_the_solid_metal_eV": {"r²SCAN+rVV10": 7.18}, "top_over_the_solid_metal_eV": {"r²SCAN+rVV10": 10.13}}, "agreement": {"barrier_from_above": "The 4 functionals span 0.19 eV (6% of r²SCAN+rVV10's value), and agree on the sign.", "binding_energy": "The 4 functionals span 0.77 eV (69% of r²SCAN+rVV10's value), and agree on the sign.", "top_over_the_free_atom": "The 4 functionals span 0.77 eV (42% of r²SCAN+rVV10's value), and agree on the sign."}, "rates": {"about": "log₁₀ of the passages a second of an atom at the upper landing, by Arrhenius's law with an assumed, and not calculated, attempt frequency of 10¹³ per second. It leaves out getting away on the far side, and the atom's leaving by easier ways.", "at_100_C": {"r²SCAN+rVV10": -26.7, "HSE06+rVV10": -27.7, "rev-vdW-DF2": -25.1, "RPBE": -26.7, "spread_in_decades": 2.6}, "at_400_C": {"r²SCAN+rVV10": -9.0, "HSE06+rVV10": -9.5, "rev-vdW-DF2": -8.1, "RPBE": -9.0, "spread_in_decades": 1.4}}, "landing_from_above": {"height_A": 1.86, "nearest_neighbours_A": {"B": [2.22, 2.48, 2.48], "N": [2.4, 2.4, 2.43]}, "guest_hirshfeld_moment_muB": 2.5, "guest_bader_charge_e": 0.57, "largest_move_of_a_sheet_atom_A": 0.22, "cell_moment_muB": {"r²SCAN+rVV10": 3.0, "HSE06+rVV10": 3.0, "rev-vdW-DF2": 3.0, "RPBE": 3.0}, "highest_filled_and_lowest_empty_level_from_the_upper_vacuum_eV": {"r²SCAN+rVV10": [-4.08, -2.65], "HSE06+rVV10": [-4.4, -2.46]}}, "top_of_the_path": {"height_A": 0.64, "nearest_neighbours_A": {"N": [1.97, 2.13, 2.42], "B": [2.05, 2.17, 2.4]}, "guest_hirshfeld_moment_muB": 0.89, "guest_bader_charge_e": 1.57, "sheet_bonds_opened": ["B–N from 1.50 to 3.40 Å", "B–N from 1.50 to 3.00 Å"], "largest_move_of_a_sheet_atom_A": 1.98, "cell_moment_muB": {"r²SCAN+rVV10": 1.0, "HSE06+rVV10": 1.0, "rev-vdW-DF2": 1.0, "RPBE": 1.0}, "highest_filled_and_lowest_empty_level_from_the_upper_vacuum_eV": {"r²SCAN+rVV10": [-4.34, -3.14], "HSE06+rVV10": [-4.84, -2.86]}, "energy_of_bending_the_sheet_alone_eV": 11.45}, "path": {"about": "From above to below, in r²SCAN+rVV10. Energies count from the landing from above, and the images' include the smearing's entropy.", "steps": [{"minimum_eV": 0.0, "height_A": 1.86, "nearest_neighbours_A": {"B": [2.22, 2.48, 2.48], "N": [2.4, 2.4, 2.43]}}, {"hop": "climbed", "top_eV": 1.68, "images_height_A": [1.86, 1.82, 1.46, 1.34, 1.25], "images_eV": [0.0, 0.61, 1.68, 1.46, 1.36], "images_cell_moment_muB": [3.0, 3.0, 1.0, 1.0, 1.0]}, {"minimum_eV": 1.36, "height_A": 1.25, "nearest_neighbours_A": {"N": [2.0, 2.05, 2.48], "B": [2.05, 2.14, 2.52]}}, {"hop": "climbed", "top_eV": 2.94, "images_height_A": [1.25, 0.64, -0.41, -0.86, -1.11], "images_eV": [1.36, 2.94, 2.57, 1.21, 2.37], "images_cell_moment_muB": [1.0, 1.0, 1.0, 1.0, 1.0], "its_dips_relaxed": [{"minimum_eV": 0.81, "height_A": -0.4, "nearest_neighbours_A": {"N": [1.96, 1.98, 2.15], "B": [2.17, 2.37, 2.62]}}]}, {"minimum_eV": 2.33, "height_A": -1.11, "nearest_neighbours_A": {"N": [1.95, 2.13, 2.32], "B": [2.23, 2.32, 2.7, 2.71]}}, {"hop": "climbed", "top_eV": 2.53, "images_height_A": [-1.11, -1.42, -1.8, -1.86, -1.86], "images_eV": [2.33, 2.53, 0.57, 0.0, 0.0], "images_cell_moment_muB": [3.0, 3.0, 3.0, 3.0, 3.0]}, {"minimum_eV": 0.0, "height_A": -1.86, "nearest_neighbours_A": {"B": [2.22, 2.48, 2.48], "N": [2.4, 2.4, 2.43]}}], "higher_paths_tops_eV": [3.59]}, "structures": {"about": "Cartesian positions in Å, from r²SCAN+rVV10, of the guest and of 24 of the sheet's atoms about its way.", "cell": [[15.596, 0.0, 0.0], [-7.798, 13.507, 0.0], [0.0, 0.0, 14.0]], "empty": ["B 0.00 1.50 0.00", "N 1.30 0.75 0.00", "B -1.30 3.75 0.00", "N 0.00 3.00 0.00", "B 2.60 -3.00 0.00", "B 1.30 -0.75 0.00", "N 2.60 -1.50 0.00", "B 2.60 1.50 0.00", "N 3.90 0.75 0.00", "B 1.30 3.75 0.00", "N 2.60 3.00 0.00", "B 3.90 -0.75 0.00", "N -3.90 0.75 0.00", "B -2.60 -3.00 0.00", "N -1.30 -3.75 0.00", "B -3.90 -0.75 0.00", "N -2.60 -1.50 0.00", "B -2.60 1.50 0.00", "N -1.30 0.75 0.00", "N -2.60 3.00 0.00", "B 0.00 -3.00 0.00", "N 1.30 -3.75 0.00", "B -1.30 -0.75 0.00", "N 0.00 -1.50 0.00"], "landing_from_above": ["Ta 0.00 0.08 1.87", "B 0.00 1.55 0.22", "N 1.32 0.73 -0.01", "B -1.29 3.77 0.01", "N 0.00 3.05 0.03", "B 2.61 -3.01 -0.01", "B 1.34 -0.76 -0.04", "N 2.62 -1.52 -0.04", "B 2.62 1.51 0.01", "N 3.91 0.75 -0.01", "B 1.29 3.77 0.01", "N 2.60 3.00 0.02", "B 3.92 -0.76 -0.02", "N -3.91 0.75 -0.01", "B -2.61 -3.01 -0.01", "N -1.30 -3.76 0.01", "B -3.92 -0.76 -0.02", "N -2.62 -1.52 -0.04", "B -2.62 1.51 0.01", "N -1.32 0.73 -0.01", "N -2.60 3.00 0.02", "B 0.00 -3.02 0.03", "N 1.30 -3.76 0.01", "B -1.34 -0.76 -0.04", "N 0.00 -1.50 0.02"], "top_of_the_path": ["Ta 0.02 0.55 0.98", "B 0.61 2.38 1.67", "N 1.78 1.58 1.56", "B -1.27 3.77 0.21", "N 0.12 3.21 0.52", "B 2.59 -3.08 -0.06", "B 1.28 -0.98 0.09", "N 2.59 -1.59 -0.01", "B 2.76 1.75 0.54", "N 3.90 0.78 0.17", "B 1.39 3.87 0.08", "N 2.68 3.13 -0.03", "B 3.87 -0.74 0.08", "N -3.97 0.70 -0.11", "B -2.67 -3.10 -0.15", "N -1.34 -3.83 -0.12", "B -3.98 -0.81 -0.15", "N -2.72 -1.63 -0.20", "B -2.67 1.43 -0.11", "N -1.51 0.55 -0.26", "N -2.56 2.95 0.05", "B -0.05 -3.13 -0.08", "N 1.28 -3.82 -0.07", "B -1.47 -0.90 -0.23", "N -0.08 -1.64 -0.06"]}, "run_times": ["relaxation with r²SCAN+rVV10 in our DFT code (2 atoms): 4 s on 8 vCPUs (AMD EPYC).", "starting structures, relaxed by the learned potential PET-MAD-S 1.6 (72 atoms): 56 s on 4 vCPUs (AMD EPYC).", "r²SCAN+rVV10 relaxations in our DFT code, with searches for lower electronic states, 12 runs (72 to 73 atoms): 21 to 999 s each on 16 vCPUs (AMD EPYC, AMD EPYC 9755, Intel Xeon).", "a search for resting places and paths, by the learned potential PET-MAD-S 1.6 (73 atoms): 795 s on 8 vCPUs (AMD EPYC).", "r²SCAN+rVV10 climbing elastic band in our DFT code, with a search for lower electronic states at its top, 4 runs (73 atoms): 501 to 1,142 s each on 16 vCPUs (AMD EPYC, Intel Xeon).", "single points in our DFT code, with searches for lower electronic states, by r²SCAN+rVV10, rev-vdW-DF2, RPBE, 4 runs (1 to 73 atoms): 57 to 396 s each on 16 vCPUs (AMD EPYC, Intel Xeon).", "HSE06+rVV10 single point in our DFT code, started from r²SCAN+rVV10's, with searches for lower electronic states, 2 runs (73 atoms): 19 to 58 s each on one H100.", "single points in our DFT code, with searches for lower electronic states, by r²SCAN+rVV10 (72 atoms): 99 s on 16 vCPUs (AMD EPYC).", "HSE06+rVV10 single point in our DFT code, started from r²SCAN+rVV10's, with searches for lower electronic states, 2 runs (1 to 72 atoms): 21 to 23 s each on one H200.", "r²SCAN+rVV10 relaxation of the solid metal in our DFT code (1 atoms): 22 s on 8 vCPUs (AMD EPYC)."]}